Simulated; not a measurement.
{"formula": "Y6SbO12", "space_group": "R-3", "property": "Mössbauer parameters", "of": {"nucleus": "121Sb"}, "method": {"name": "r²SCAN", "program": "dft", "known_error": "In our tests its isomer shifts missed 16 measured ones by 0.5 mm/s on average, and its quadrupole couplings missed 83 measured ones of various elements, three of them Sb's, by 10% in the median."}, "notes": ["The parameters are for atoms at rest. Velocities are for the γ ray of 37.13 keV. The coupling is eQVzz, for the ground level's tabulated quadrupole moment Q of −543 mb (Stone, IAEA, INDC(NDS)-0833, 2021).", "The hyperfine field rests on the calculated magnetic order, leaves out its orbital and dipolar parts, and isn't given as a value. At Sb in Pd₂MnSb it was 15% too large (Phys. Rev. C 13, OSTI 7362589).", "The isomer shift is against InSb, from the density at the nucleus by a straight line that is fitted to the measured shifts of 16 sites. In our tests that line put InSb itself at +0.47 mm/s, and not at zero. How well it ranks similar crystals hasn't been tested.", "Spin–orbit coupling is left out, which can move the gradients at and beside Sb. In our tests it moved some heavy elements' by next to nothing, and Bi's in Bi₂Se₃ by over half.", "The gradients are those of the magnetic state, whose order, uneven filling of the orbitals or slight distortion can give a site a gradient or an asymmetry that the structure's symmetry forbids.", "The remaining notes are on the crystal's structure and ground state.", "Without a U, r²SCAN can turn an insulating oxide or halide with moments into a metal.", "r²SCAN can give a metal moments that are too large, or that the real one lacks, and can choose the wrong order."], "values": {"sites": {"Sb": {"isomer_shift_mm_per_s": 7.95, "quadrupole_coupling_mm_per_s": -2.78, "Vzz_1e21_V_per_m2": 6.34, "asymmetry": 0, "Vzz_axis": "along c", "contact_hyperfine_field_T": null}}}, "structure": {"cell": {"a": 9.8, "c": 9.296}, "sites": [["Y", "18f", 0.0485, 0.259, 0.6501], ["Sb", "3a", 0, 0, 0], ["O", "18f", 0.0359, 0.2234, 0.4009], ["O", "18f", 0.0418, 0.1926, 0.8895]], "relaxed_in": "r²SCAN", "starting_structure": "a calculated one from the Alexandria database"}, "ground_state": {"method": "r²SCAN", "program": "dft", "energy_above_hull_meV_per_atom": 27, "magnetic_order": "ferromagnetic"}, "notes_on_the_results": {"notes": ["At Sb the calculation gives a contact hyperfine field of −1.8 T, counted as positive along the crystal's net spin moment.", "By Löwdin's projections, Sb's valence shell holds 1.00 s and 1.78 p electrons, of which the p orbital along the axis of Vzz holds 0.59 electrons, and the two across it 0.60 each on average. These counts move charge from anions to cations, so they compare only between sites with like neighbours, and to about 0.03 electron. In our tests an imbalance of under 0.2 electron followed the gradient poorly. In a few test crystals an s electron was worth about −19 mm/s of shift, and a p electron +1.", "The remaining notes are on the crystal's structure and ground state.", "The ground state's Fermi level lies about 0.1 eV below a gap of about 4.3 eV, with 1 hole between them for every 19 atoms."]}, "run_times": {"this_property": ["r²SCAN single point with electric field gradients, 2 runs (19 atoms, spin-polarised): 27 s (325 k-points) and 79 s (896 k-points) on 16 vCPUs (AMD EPYC).", "r²SCAN single point (19 atoms, 325 k-points, spin-polarised): 34 s on 16 vCPUs (AMD EPYC).", "Together these used 37 vCPU-minutes."]}}